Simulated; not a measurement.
{"film": "amorphous In–Ga–Zn oxide (In:Ga:Zn = 1:1:2)", "defect": "one N in place of an O", "series": "N atoms in place of O in amorphous In–Ga–Zn oxide (In:Ga:Zn = 1:1:2), from site to site", "method": "Plane-wave PAW DFT in our DFT code, at the one k-point (¼, ¼, ¼) and at the film's own fixed lattice. r²SCAN found the structures, with the middle of a smooth cutoff at 330 eV in the searches and then at 540 eV. HSE06, DD-PBE0 and HISS are single points at those structures, at 510 eV. DD-PBE0 has 1/ε∞ = 0.28 of exact exchange, by the film's calculated ε∞, and HISS is a double range-separated hybrid. An even number of electrons was relaxed without spin, and then tested for a lower magnetic state in r²SCAN, but not in the hybrids. \"HSE06, relaxed\" is no single point, but has each structure converged again in HSE06. At each charge DFT relaxed starting structures about the site. Where a first round of those gave a form of the wanted sort, with an even number of electrons, a learned potential proposed more. The lowest form of that sort was taken, which needn't be the lowest in the cell. Where hops were searched, it then settled, step by step, into any lower minimum that it reaches with its charge kept, either over less than 0.2 eV or, if that minimum is no hop away, by a way no higher than its lowest hop. The film wasn't annealed about it. At −1 it's the ion N³⁻ at the chosen O's site, or within 2.5 Å of it. At 0 that N has one hole, and at +1 it's bonded to a neighbouring O, wherever the two then lie. A lone N with two holes, or one that is bonded to several O, wasn't searched. A single hole counts as trapped if two atoms have at least 0.45 of its spin in r²SCAN, by Hirshfeld's moments. r²SCAN tends to spread a hole, and to distort the film too little about it. It may find none where a hybrid would, and the hybrids' single points may bind one too weakly. That, or a missed form, would make the correlation energy U too low. A formation energy has the Fermi level at the same method's conduction edge, counts N from ½N₂ and O from ½O₂ at rest, and has Kumagai and Oba's correction for a charge's images. A level (q/q′) is the Fermi level at which those charges' lowest forms tie. Unless they say otherwise, levels are counted from the same method's conduction edge in the perfect cell, with its atoms at rest, so a positive one is in the band. The valence edge is that cell's highest filled level, and a level under it means that the holes would rather be in the band. Two charges' forms may lie at different places, and what is calculated from both then includes the energy of that move. The edges are from a 2×2×2 mesh through Γ. Electrons that spread over more than a quarter of the atoms are the band's, and give no value. Atoms' charges and spins, lengths and harmonic wavenumbers are r²SCAN's, the last with all but the defect's own atoms held. A free energy adds the ideal gases, those atoms' modes and an O₂'s spin states, less the chosen O's three modes for each O of the film that those atoms include or replace, and no other change in the film's vibrations or edges. To see whether the glass itself had relaxed, each of r²SCAN's forms was undone and relaxed, which can miss a gain. A form one hop away wasn't, and may include one. It's the end of a hop that was recorded, and others may end lower. In, Ga and Zn count as bonded to O, F or N within 2.65, 2.35 and 2.5 Å, and to Cl within 0.35 more. Two anions are bonded within 2.1 Å, or 2.3 with Cl. A metal's count of O leaves out an added O₂. Its bond to O is broken or made if it passes that length by 0.15 Å on both sides. Coordinates are in Å from the middle of the defect's anions, or from the O that has most of a lone hole, as are a form's distances to the chosen site and to other forms. The film's change leaves out any atom that is added or taken out, with its bonds.", "film's_making": "The film is modelled by 8 cubic, periodic and stoichiometric cells of 162 atoms, with no surface and no hydrogen of their own. A learned potential cooled each from a melt, at 30 K/ps from 1,900 to 700 K, at no pressure. Most compositions were cooled more slowly, but those like this one then tend to crystallise. r²SCAN relaxed the cells to zero pressure, though a cube keeps a shear stress of about 1 GPa, and aged them: it put a vacancy (neutral, and +2) or a proton at each O, or a hydride beside each metal atom, relaxed, undid that and relaxed again, and kept any form that was over 0.04 eV lower with no O–O or metal–metal bond. A wider search can still find lower ones. A sputtered or ALD film isn't made so, and its structure may differ.", "known_errors": "At 30 sites of ten such defects in three compositions, r²SCAN's search was repeated with up to twice the starts and other random shakes. Of their 55 forms, 51 kept their energy within 0.05 eV. The other four differed by 0.3 to 0.5 eV (20 to 35% of r²SCAN's mean gap), two each way, so a search can miss a lower form. In cells four times as large, relaxed again in r²SCAN at the lower cutoff and with no new search, 55 formation energies moved by 0.13 eV, and 39 levels by 0.12 (root mean squares; both about 9% of that gap). Those of charged added O, of two holes and of two trapped electrons moved by up to 0.5. At the same structures, 16 r²SCAN levels differed in VASP by 0.04 eV, and 47 formation energies by 0.08 (root mean squares; 3 and 6% of that gap). From each method's conduction edge, 27 two-electron levels of added O, and of N, F or Cl in an O's place, lay on average 0.60 eV higher in r²SCAN than in the RPA with G₀W₀'s edge, and 0.42 higher in HSE06 (20 and 14% of G₀W₀'s gap). DD-PBE0's and HISS's differed from the RPA's by 2 and 4% of it (root mean squares).", "lab_check": "No energy or level of this defect in an amorphous film was compared with a measurement, so those and their trends with composition are unchecked. In crystals, the enthalpies of making Zn₃N₂, GaN and InN from their metals' oxides and N₂, with O₂ given off, were compared with measured ones, at 298 K and with r²SCAN's harmonic modes. HSE06's were 8% too low (0.39 eV for each N; a root mean square), which misses our bar of 0.2 eV, DD-PBE0's 8%, r²SCAN's 6% and HISS's 3%. HSE06's changes between metals were off by 22% of the measured changes, within our bar of 50%. In crystalline ZnO, the (0/−1) level's depth under the conduction edge was compared with a measured optical threshold. HSE06's was 45% too shallow (0.95 eV), which misses our bar of 0.3 eV, r²SCAN's 72%, DD-PBE0's 30% and HISS's 27%, though a threshold can overstate a level's depth. There HSE06 puts most of the neutral form's hole on N, as is observed. The level's change between oxides is unchecked. HSE06's gap of amorphous InGaZnO₄ is 21% under measured ones, and DD-PBE0's and HISS's are 8 to 9% over.", "cell": {"atoms": "In18 Ga18 Zn36 O90", "side_Å": 12.8, "film's_density_g/cm³": 5.67}, "site": "cell 6, site 156 (Ga2Zn), an O that was chosen at random, apart from its cell's others", "that_O_in_the_perfect_film": {"its_metals_(and_how_many_O_each_has)": "Ga at 1.84 Å (4 O), Ga at 1.88 Å (4 O), Zn at 1.97 Å (4 O)", "Bader_charge_e": -1.29, "electron's_potential_energy_over_the_mean_at_O_eV": 0.06, "atoms_within_3.5_Å_of_it_xyz": "O 0.00 0.00 0.00; Ga 1.04 1.02 1.13; Ga -1.30 -1.07 0.85; Zn -0.56 1.10 -1.53; O -1.99 1.95 -0.23; O 2.77 0.60 0.55; O -2.70 -1.04 -0.36; O 0.52 0.47 2.84; O -0.54 -2.76 0.96; O 0.50 2.84 0.96; O 2.14 -2.33 0.27; Zn 0.66 -3.10 -0.71; O -2.22 -0.53 2.34; Ga -3.09 0.68 -0.97; O -0.23 -2.43 -2.28; O -2.14 0.65 -2.56; Zn 3.23 -0.99 -0.61; O 0.39 2.59 -2.26"}, "cell's_gap_eV": {"r²SCAN": 1.37, "HSE06": 2.51, "DD-PBE0": 3.5, "HISS": 3.43, "HSE06, relaxed": 2.55}, "calculated_static_permittivity_in_the_correction": 11.5, "charges": [{"charge": "+1", "starting_structures": "33", "it_is": "N bonded to an O", "bonds": ["O–N at 1.554 Å"], "its_anions": [{"atom": "O", "its_metals_(and_how_many_O_each_has)": "Ga at 1.97 Å (4 O), Ga at 1.99 Å (4 O)", "Bader_charge_e": -0.91}, {"atom": "N", "its_metals_(and_how_many_O_each_has)": "Ga at 1.95 Å (3 O), Ga at 2.02 Å (3 O), Zn at 2.03 Å (3 O)", "Bader_charge_e": -0.91}], "from_the_chosen_site_Å": 1.44, "film's_change": {"furthest_move": "Zn by 0.67 Å", "move_over_0.5_Å": "1 Zn and 2 O", "bonds_broken": "1 Zn–O", "bonds_made": "1 Zn–O"}, "atoms_within_3.5_Å_xyz": "O -0.58 0.51 0.05; N 0.58 -0.51 -0.05; Zn 0.89 -0.22 -2.03; Ga -1.90 -0.43 -1.10; Ga -0.33 -2.10 0.81; Ga 2.02 0.09 1.11; Ga -0.08 2.39 0.37; O 1.61 1.93 1.00; O -1.67 -2.15 -0.48; O -0.97 -0.28 -2.65; O -1.25 -1.59 2.32; O 1.42 1.66 -2.28; O 1.51 -0.54 2.80", "its_own_atoms'_wavenumbers_cm⁻¹": [734, 663, 556, 522, 332, 281], "formation_energy_eV": {"r²SCAN": 4.55, "HSE06": 4.71, "DD-PBE0": 5.17, "HISS": 5.29, "HSE06, relaxed": 4.73}, "of_which_the_images'_correction_in_r²SCAN_eV": 0.14, "to_add_for_a_free_energy_eV": {"against": "1 bar of N₂ and 0.2 bar of O₂"}}, {"charge": "0", "starting_structures": "7, of which 1 shared their charge with a band, or had no bond to hold it", "its_anions": [{"atom": "N", "its_metals_(and_how_many_O_each_has)": "Ga at 1.89 Å (3 O), Ga at 1.94 Å (3 O), Zn at 1.97 Å (3 O)", "Bader_charge_e": -1.16, "spin": 0.75}], "atoms_with_at_least_0.1_of_the_hole's_spin": [{"atom": "N", "its_metals_(and_how_many_O_each_has)": "Ga at 1.89 Å (3 O), Ga at 1.94 Å (3 O), Zn at 1.97 Å (3 O)", "Bader_charge_e": -1.16, "spin": 0.75, "is_the_defect's_own_atom": true}, {"atom": "O", "its_metals_(and_how_many_O_each_has)": "Ga at 1.79 Å (4 O), Ga at 1.82 Å (4 O)", "Bader_charge_e": -1.28, "spin": 0.12, "from_the_first_Å": 2.59, "is_the_defect's_own_atom": false}], "from_the_chosen_site_Å": 0.11, "film's_change": {"furthest_move": "Zn by 0.62 Å", "move_over_0.5_Å": "1 Zn", "bonds_broken": "1 Zn–O", "bonds_made": "1 Zn–O"}, "atoms_within_3.5_Å_xyz": "N 0.00 0.00 0.00; Ga 1.09 1.00 1.17; Ga -1.27 -1.16 0.90; Zn -0.17 0.71 -1.83; O -1.93 1.72 0.17; O -2.67 -1.14 -0.32; O 2.84 0.56 0.67; O 0.58 0.56 2.94; O 0.65 2.86 0.87; O -0.52 -2.86 1.02; Ga -2.92 0.63 -0.89; O 2.11 -2.32 0.37; O -2.01 0.64 -2.50; O -2.16 -0.66 2.44; Zn 0.69 -3.21 -0.62; O 0.34 2.58 -2.12; O -0.25 -2.55 -2.18; Zn 3.29 -1.04 -0.49", "formation_energy_eV": {"r²SCAN": 4.15, "HSE06": 4.31, "DD-PBE0": 4.34, "HISS": 4.46, "HSE06, relaxed": 4.3}}, {"charge": "−1", "starting_structures": "25", "it_is": "a nitride ion", "its_anions": [{"atom": "N", "its_metals_(and_how_many_O_each_has)": "Ga at 1.86 Å (3 O), Ga at 1.92 Å (3 O), Zn at 1.93 Å (3 O), Zn at 2.03 Å (3 O)", "Bader_charge_e": -1.58}], "from_the_chosen_site_Å": 0.19, "film's_change": {"furthest_move": "Zn by 1.05 Å", "move_over_0.5_Å": "1 Zn", "bonds_broken": "2 Zn–O"}, "atoms_within_3.5_Å_xyz": "N 0.00 0.00 0.00; Ga 1.01 1.09 1.12; Ga -1.43 -0.81 0.99; Zn -0.59 1.14 -1.44; Zn 0.50 -1.90 -0.50; O -0.65 -2.54 1.06; O -2.07 2.06 -0.05; O -2.81 -0.87 -0.26; O 2.81 0.75 0.66; O 0.52 0.74 2.93; O 2.21 -2.21 0.31; O 0.55 2.99 0.85; O -0.26 -2.27 -2.23; Ga -3.16 0.85 -0.89; O -2.31 -0.35 2.52; O -2.23 0.85 -2.48; Zn 3.31 -0.81 -0.53; O 0.26 2.70 -2.17", "its_own_atoms'_wavenumbers_cm⁻¹": [713, 613, 496], "highest_filled_Kohn–Sham_level,_where_it's_over_the_valence_edge_and_lies_at_the_defect,_from_the_conduction_edge_eV": {"r²SCAN": -0.62, "HSE06": -1.6, "DD-PBE0": -2.56, "HISS": -2.4, "HSE06, relaxed": -1.63}, "formation_energy_eV": {"r²SCAN": 3.95, "HSE06": 3.75, "DD-PBE0": 3.36, "HISS": 3.56, "HSE06, relaxed": 3.7}, "of_which_the_images'_correction_in_r²SCAN_eV": 0.13, "to_add_for_a_free_energy_eV": {"against": "1 bar of N₂ and 0.2 bar of O₂", "100 °C": -0.05}}], "between_the_charges'_forms_in_r²SCAN_Å": {"+1 and 0": 1.4, "+1 and −1": 1.6, "0 and −1": 0.2}, "levels_from_the_conduction_edge_eV": {"(+1/−1)": {"r²SCAN": -0.3, "HSE06": -0.48, "DD-PBE0": -0.9, "HISS": -0.87, "HSE06, relaxed": -0.52}, "(+1/0)": {"r²SCAN": -0.4, "HSE06": -0.4, "DD-PBE0": -0.83, "HISS": -0.83, "HSE06, relaxed": -0.44}, "(0/−1)": {"r²SCAN": -0.19, "HSE06": -0.56, "DD-PBE0": -0.97, "HISS": -0.9, "HSE06, relaxed": -0.6}}, "those_levels_over_the_valence_edge_eV": {"(+1/−1)": {"r²SCAN": 1.07, "HSE06": 2.03, "DD-PBE0": 2.6, "HISS": 2.56, "HSE06, relaxed": 2.04}, "(+1/0)": {"r²SCAN": 0.97, "HSE06": 2.11, "DD-PBE0": 2.67, "HISS": 2.6, "HSE06, relaxed": 2.12}, "(0/−1)": {"r²SCAN": 1.18, "HSE06": 1.95, "DD-PBE0": 2.52, "HISS": 2.52, "HSE06, relaxed": 1.95}}, "correlation_energy_U,_the_second_electron's_level_less_the_first's_eV": {"r²SCAN": 0.21, "HSE06": -0.16, "DD-PBE0": -0.14, "HISS": -0.07, "HSE06, relaxed": -0.16}, "stablest_of_these_charges_at_the_conduction_edge,_before_any_hop": {"r²SCAN": "−1", "HSE06": "−1", "DD-PBE0": "−1", "HISS": "−1", "HSE06, relaxed": "−1"}, "those_methods_agree_on_it": true, "formation_energy_of_this_site's_bare_vacancy,_before_any_settling_elsewhere,_by_charge_eV": {"+2": {"r²SCAN": 3.11, "HSE06": 3.23, "DD-PBE0": 4.12, "HISS": 4.29, "HSE06, relaxed": 3.29}, "0": {"r²SCAN": 4.03, "HSE06": 3.99, "DD-PBE0": 4.07, "HISS": 4.5, "HSE06, relaxed": 3.99}}, "energy_of_filling_it_from_½N₂,_with_electrons_at_the_conduction_edge_eV": {"from charge 0 to −1": {"r²SCAN": -0.08, "HSE06": -0.24, "DD-PBE0": -0.71, "HISS": -0.94, "HSE06, relaxed": -0.29}, "from charge +2 to −1": {"r²SCAN": 0.84, "HSE06": 0.51, "DD-PBE0": -0.76, "HISS": -0.73, "HSE06, relaxed": 0.41}}, "notes": ["At charge +1, the film doesn't go back once the defect is undone, but in r²SCAN stays 0.06 eV over where it began."], "note_on_the_runs": "A run of rough relaxations has up to four, with the time of all and the steps of the longest.", "run_times": ["rough r²SCAN relaxations of a search, in our DFT code, 38 runs (162 atoms): 68 to 1,939 s each on 4 vCPUs (AMD EPYC, Intel Xeon).", "relaxations with a learned potential, and not DFT, 2 runs (162 atoms): 4 to 5 s each on one shared H100.", "r²SCAN relaxation and single point, in our DFT code, 4 runs (162 atoms): 169 to 446 s each on 8 vCPUs (AMD EPYC, Intel Xeon).", "single points in HSE06, DD-PBE0, HISS, with the search for lower states, in our DFT code, 3 runs (162 atoms): 57 to 99 s each on one H100.", "HSE06 relaxation and single point, in our DFT code, 3 runs (162 atoms): 23 to 47 s each on one H100.", "r²SCAN force constants by finite differences, in our DFT code, 3 runs (162 atoms): 207 to 378 s each on 8 vCPUs (AMD EPYC, Intel Xeon).", "the molecule N₂ in each method, with its modes, in our DFT code (2 atoms): 185 s on 8 vCPUs (Intel Xeon).", "the molecule O₂ in each method, in our DFT code (2 atoms): 54 s on one H200.", "rough r²SCAN relaxations of a search, in our DFT code (162 atoms): 96 s on 8 vCPUs (Intel Xeon).", "r²SCAN relaxation and single point, in our DFT code (162 atoms): 12 s on one H200.", "single points in HSE06, DD-PBE0, HISS, with the search for lower states, in our DFT code (162 atoms): 47 s on one H200.", "HSE06 relaxation and single point, in our DFT code (162 atoms): 20 s on one H200.", "single points in r²SCAN, HSE06, DD-PBE0, HISS, with the search for lower states, in our DFT code (162 atoms): 113 s on one H200.", "single points in HSE06, with the search for lower states, in our DFT code (162 atoms): 34 s on one H200."]}